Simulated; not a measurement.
{"material": "Si₀.₀₆₂₅Ge₀.₉₃₇₅/Cd₀.₀₆₂₅Mg₀.₉₃₇₅S on Ge(110)", "family": "junctions between semiconductors of different families", "design": {"substrate": "Ge", "face": "110", "first": "Si0.0625Ge0.9375", "second": "Cd0.0625Mg0.9375S"}, "junction": "Si₀.₀₆₂₅Ge₀.₉₃₇₅/Cd₀.₀₆₂₅Mg₀.₉₃₇₅S on Ge(110)", "substrate": "Ge", "face": "110", "method": "VASP. Each layer is strained to the substrate's lattice and relaxed in r²SCAN+rVV10. Its band edges are HSE06's, plus the shift that spin–orbit coupling gives the valence edge in r²SCAN. A superlattice of the two, relaxed in r²SCAN, lines them up. An alloy's conduction edge is the centre of its lowest unfolded valley. Its valence edge comes from the centre of its cell's three top levels, split again by the standard three-band formula, with its parents' calculated splitting under this strain and the cell's own strength of spin–orbit coupling.", "check_against_measurements": {"summary": "Against 14 measured junctions between families, the barrier for holes missed by 0.38 eV on average and by up to 0.75. Ten have germanium or its tin alloy as one side, six of them from one laboratory, and all ten steps came out too large in size. Only two join a III–V to a II–VI, and both came out about 0.2 eV too small. The other two, with silicon and copper chloride, came out 0.6 eV too small, and silicon-rich layers were left out of these rules after that was seen. Ten were measured on (001), where the offset depends on the interface's make-up, and all were calculated on (110). Barriers for electrons missed by 0.34 on average, their changes were no better than predicting none, and the gaps weren't scored.", "properties": {"barrier for holes": {"bar": "missed, with values 0.38 eV off on average against a bar of 0.34, though its error in a change is 0.17 where predicting no change has 0.49", "least_change_taken_as_resolved": "0.65 eV"}}, "failed": {"barrier for electrons": "an error in a change of 0.34 eV, against a bar of 0.17 and 0.33 for predicting no change"}}, "limits": "The atoms are at rest and the interfaces abrupt. Each layer is taken as coherent and uniform, whether or not it could be grown so. This method's gaps are mostly too small, by up to about 0.3 eV in cubic III–V compounds, 0.5 in cubic II–VI ones and 0.9 in ZnO, so it can close a narrow gap that is really open. Real interfaces between families mix and dope each other, which is left out. Against the centre of the top levels in cells of 256 atoms, in r²SCAN without spin–orbit coupling, an alloy's valence edge was mostly within 0.04 eV, but up to 0.12 too low in alloys of very unlike anions, whose highest, partly localised level lay up to 0.18 above it. The small cell also mixes the valleys, so the conduction edge can lie 0.3 eV above the cell's lowest level, and is then uncertain by about 0.1.", "definition": "A barrier is the step in energy that a carrier meets in passing from the first layer into the second, as the mean of the superlattice's two interfaces. For electrons it is the second layer's conduction edge less the first's, and for holes the first layer's valence edge less the second's.", "barriers_eV": {"HSE06": {"electrons": 0.45, "holes": 3.008}, "HSE06 with spin–orbit coupling": {"electrons": 0.45, "holes": 3.074}}, "alignment_as_calculated": "of type I, with both carriers in the first layer, though its smaller barrier is near enough to zero for the method's error to change the type", "first_layer": {"material": "Si0.0625Ge0.9375", "cell": "one special quasirandom structure of 32 atoms", "unstrained_a_by_Vegards_law_A": 5.637, "mean_strain_in_plane_percent": 0.23, "strain_along_growth_axis_percent": -0.13, "mean_tensile_stress_in_plane_GPa": 0.5, "mean_bond_lengths_A": {"Ge–Ge": 2.448, "Si–Ge": 2.41}, "band_gap_eV": {"HSE06": 0.823, "HSE06 with spin–orbit coupling": 0.74}, "HSE06_valleys_above_conduction_edge_eV": {"L": [0.0, 0.0, 0.04, 0.04], "Δ": [0.2, 0.2, 0.21], "Γ": [0.2], "X": [0.38, 0.35, 0.35]}, "splitting_of_top_two_valence_bands_from_its_parents_under_this_strain_eV": 0.018, "small_cells_own_highest_level_above_the_valence_edge_eV": 0.002, "structure_before_relaxing": {"cell_A": [[7.99, 0.0, 0.0], [0.0, 11.3, 0.0], [0.0, 0.0, 7.961]], "symbols": ["Ge", "Si", "Ge", "Ge", "Ge", "Ge", "Ge", "Ge", "Ge", "Ge", "Ge", "Ge", "Ge", "Ge", "Ge", "Si", "Ge", "Ge", "Ge", "Ge", "Ge", "Ge", "Ge", "Ge", "Ge", "Ge", "Ge", "Ge", "Ge", "Ge", "Ge", "Ge"], "positions_A": [[0.0, 0.0, 0.995], [0.0, 1.412, 2.985], [1.998, 2.825, 2.985], [1.998, 4.238, 0.995], [0.0, 0.0, 4.976], [0.0, 1.412, 6.966], [1.998, 2.825, 6.966], [1.998, 4.238, 4.976], [0.0, 5.65, 0.995], [0.0, 7.062, 2.985], [1.998, 8.475, 2.985], [1.998, 9.888, 0.995], [0.0, 5.65, 4.976], [0.0, 7.062, 6.966], [1.998, 8.475, 6.966], [1.998, 9.888, 4.976], [3.995, 0.0, 0.995], [3.995, 1.412, 2.985], [5.993, 2.825, 2.985], [5.993, 4.238, 0.995], [3.995, 0.0, 4.976], [3.995, 1.412, 6.966], [5.993, 2.825, 6.966], [5.993, 4.238, 4.976], [3.995, 5.65, 0.995], [3.995, 7.062, 2.985], [5.993, 8.475, 2.985], [5.993, 9.888, 0.995], [3.995, 5.65, 4.976], [3.995, 7.062, 6.966], [5.993, 8.475, 6.966], [5.993, 9.888, 4.976]]}, "structure_after_relaxing": {"cell_A": [[7.99, 0.0, 0.0], [0.0, 11.3, 0.0], [0.0, 0.0, 7.962]], "symbols": ["Ge", "Si", "Ge", "Ge", "Ge", "Ge", "Ge", "Ge", "Ge", "Ge", "Ge", "Ge", "Ge", "Ge", "Ge", "Si", "Ge", "Ge", "Ge", "Ge", "Ge", "Ge", "Ge", "Ge", "Ge", "Ge", "Ge", "Ge", "Ge", "Ge", "Ge", "Ge"], "positions_A": [[0.001, 0.022, 1.023], [0.004, 1.407, 2.99], [1.97, 2.801, 2.986], [1.993, 4.232, 1.0], [0.028, -0.001, 4.949], [0.005, 1.407, 6.962], [1.997, 2.824, 6.967], [1.993, 4.232, 4.972], [0.005, 5.656, 0.995], [0.005, 7.07, 2.99], [1.998, 8.497, 3.013], [1.993, 9.895, 0.999], [-0.0, 5.649, 4.976], [0.005, 7.071, 6.962], [1.993, 8.503, 6.939], [1.994, 9.895, 4.971], [3.995, -0.002, 0.996], [3.99, 1.407, 2.99], [6.02, 2.794, 2.99], [5.997, 4.232, 1.0], [3.968, -0.024, 4.975], [3.991, 1.407, 6.962], [5.993, 2.817, 6.962], [5.997, 4.232, 4.972], [3.99, 5.648, 1.0], [3.99, 7.07, 2.99], [5.993, 8.473, 2.986], [5.998, 9.895, 0.999], [3.995, 5.642, 4.972], [3.991, 7.07, 6.962], [5.997, 8.48, 6.966], [5.997, 9.895, 4.972]]}}, "second_layer": {"material": "Cd0.0625Mg0.9375S", "cell": "one special quasirandom structure of 32 atoms", "unstrained_a_by_Vegards_law_A": 5.66, "mean_strain_in_plane_percent": -0.18, "strain_along_growth_axis_percent": 0.23, "mean_tensile_stress_in_plane_GPa": -0.2, "mean_bond_lengths_A": {"Cd–S": 2.534, "Mg–S": 2.445}, "band_gap_eV": {"HSE06": 4.281, "HSE06 with spin–orbit coupling": 4.264}, "HSE06_valleys_above_conduction_edge_eV": {"Γ": [0.0], "X": [0.48, 0.48, 0.47], "Δ": [0.68, 0.68, 0.67], "L": [1.75, 1.75, 1.73, 1.73]}, "splitting_of_top_two_valence_bands_from_its_parents_under_this_strain_eV": 0.012, "small_cells_own_highest_level_above_the_valence_edge_eV": 0.016, "structure_before_relaxing": {"cell_A": [[7.99, 0.0, 0.0], [0.0, 11.3, 0.0], [0.0, 0.0, 8.013]], "symbols": ["Cd", "S", "Mg", "S", "Mg", "S", "Mg", "S", "Mg", "S", "Mg", "S", "Mg", "S", "Mg", "S", "Mg", "S", "Mg", "S", "Mg", "S", "Mg", "S", "Mg", "S", "Mg", "S", "Mg", "S", "Mg", "S"], "positions_A": [[0.0, 0.0, 1.002], [0.0, 1.412, 3.005], [1.998, 2.825, 3.005], [1.998, 4.238, 1.002], [0.0, 0.0, 5.008], [0.0, 1.412, 7.011], [1.998, 2.825, 7.011], [1.998, 4.238, 5.008], [0.0, 5.65, 1.002], [0.0, 7.062, 3.005], [1.998, 8.475, 3.005], [1.998, 9.888, 1.002], [0.0, 5.65, 5.008], [0.0, 7.062, 7.011], [1.998, 8.475, 7.011], [1.998, 9.888, 5.008], [3.995, 0.0, 1.002], [3.995, 1.412, 3.005], [5.993, 2.825, 3.005], [5.993, 4.238, 1.002], [3.995, 0.0, 5.008], [3.995, 1.412, 7.011], [5.993, 2.825, 7.011], [5.993, 4.238, 5.008], [3.995, 5.65, 1.002], [3.995, 7.062, 3.005], [5.993, 8.475, 3.005], [5.993, 9.888, 1.002], [3.995, 5.65, 5.008], [3.995, 7.062, 7.011], [5.993, 8.475, 7.011], [5.993, 9.888, 5.008]]}, "structure_after_relaxing": {"cell_A": [[7.99, 0.0, 0.0], [0.0, 11.3, 0.0], [0.0, 0.0, 8.023]], "symbols": ["Cd", "S", "Mg", "S", "Mg", "S", "Mg", "S", "Mg", "S", "Mg", "S", "Mg", "S", "Mg", "S", "Mg", "S", "Mg", "S", "Mg", "S", "Mg", "S", "Mg", "S", "Mg", "S", "Mg", "S", "Mg", "S"], "positions_A": [[-0.0, -0.001, 1.003], [0.0, 1.458, 3.077], [2.001, 2.849, 3.031], [1.996, 4.224, 1.003], [-0.0, -0.023, 5.014], [-0.0, 1.458, 6.952], [2.001, 2.849, 6.998], [2.0, 4.266, 5.014], [-0.0, 5.634, 1.003], [0.0, 7.056, 3.003], [2.002, 8.456, 3.025], [2.062, 9.83, 1.002], [0.0, 5.67, 5.014], [0.0, 7.055, 7.026], [2.002, 8.456, 7.003], [2.005, 9.881, 5.014], [3.995, 0.022, 1.003], [3.995, 1.425, 3.012], [5.989, 2.849, 3.031], [5.995, 4.224, 1.003], [3.995, 0.017, 5.014], [3.995, 1.425, 7.016], [5.989, 2.849, 6.998], [5.99, 4.266, 5.014], [3.995, 5.631, 1.003], [3.995, 7.043, 3.006], [5.989, 8.456, 3.025], [5.928, 9.83, 1.002], [3.995, 5.668, 5.014], [3.995, 7.043, 7.023], [5.989, 8.456, 7.003], [5.985, 9.881, 5.014]]}}, "superlattice_before_relaxing": {"cell_A": [[7.99, 0.0, 0.0], [0.0, 11.3, 0.0], [0.0, 0.0, 31.969]], "symbols": ["Ge", "Si", "Ge", "Ge", "Ge", "Ge", "Ge", "Ge", "Ge", "Ge", "Ge", "Ge", "Ge", "Ge", "Ge", "Si", "Ge", "Ge", "Ge", "Ge", "Ge", "Ge", "Ge", "Ge", "Ge", "Ge", "Ge", "Ge", "Ge", "Ge", "Ge", "Ge", "Ge", "Si", "Ge", "Ge", "Ge", "Ge", "Ge", "Ge", "Ge", "Ge", "Ge", "Ge", "Ge", "Ge", "Ge", "Si", "Ge", "Ge", "Ge", "Ge", "Ge", "Ge", "Ge", "Ge", "Ge", "Ge", "Ge", "Ge", "Ge", "Ge", "Ge", "Ge", "Cd", "S", "Mg", "S", "Mg", "S", "Mg", "S", "Mg", "S", "Mg", "S", "Mg", "S", "Mg", "S", "Mg", "S", "Mg", "S", "Mg", "S", "Mg", "S", "Mg", "S", "Mg", "S", "Mg", "S", "Mg", "S", "Cd", "S", "Mg", "S", "Mg", "S", "Mg", "S", "Mg", "S", "Mg", "S", "Mg", "S", "Mg", "S", "Mg", "S", "Mg", "S", "Mg", "S", "Mg", "S", "Mg", "S", "Mg", "S", "Mg", "S", "Mg", "S"], "positions_A": [[0.001, 0.022, 1.023], [0.004, 1.407, 2.99], [1.97, 2.801, 2.986], [1.993, 4.232, 1.0], [0.028, 11.299, 4.949], [0.005, 1.407, 6.962], [1.997, 2.824, 6.967], [1.993, 4.232, 4.972], [0.005, 5.656, 0.995], [0.005, 7.07, 2.99], [1.998, 8.497, 3.013], [1.993, 9.895, 0.999], [7.99, 5.649, 4.976], [0.005, 7.071, 6.962], [1.993, 8.503, 6.939], [1.994, 9.895, 4.971], [3.995, 11.298, 0.996], [3.99, 1.407, 2.99], [6.02, 2.794, 2.99], [5.997, 4.232, 1.0], [3.968, 11.276, 4.975], [3.991, 1.407, 6.962], [5.993, 2.817, 6.962], [5.997, 4.232, 4.972], [3.99, 5.648, 1.0], [3.99, 7.07, 2.99], [5.993, 8.473, 2.986], [5.998, 9.895, 0.999], [3.995, 5.642, 4.972], [3.991, 7.07, 6.962], [5.997, 8.48, 6.966], [5.997, 9.895, 4.972], [0.001, 0.022, 8.984], [0.004, 1.407, 10.952], [1.97, 2.801, 10.947], [1.993, 4.232, 8.961], [0.028, 11.299, 12.91], [0.005, 1.407, 14.924], [1.997, 2.824, 14.928], [1.993, 4.232, 12.934], [0.005, 5.656, 8.957], [0.005, 7.07, 10.951], [1.998, 8.497, 10.974], [1.993, 9.895, 8.961], [7.99, 5.649, 12.938], [0.005, 7.071, 14.924], [1.993, 8.503, 14.901], [1.994, 9.895, 12.933], [3.995, 11.298, 8.957], [3.99, 1.407, 10.951], [6.02, 2.794, 10.952], [5.997, 4.232, 8.961], [3.968, 11.276, 12.937], [3.991, 1.407, 14.924], [5.993, 2.817, 14.924], [5.997, 4.232, 12.934], [3.99, 5.648, 8.961], [3.99, 7.07, 10.951], [5.993, 8.473, 10.948], [5.998, 9.895, 8.961], [3.995, 5.642, 12.933], [3.991, 7.07, 14.924], [5.997, 8.48, 14.928], [5.997, 9.895, 12.934], [0.0, 11.299, 16.926], [0.0, 1.458, 19.0], [2.001, 2.849, 18.954], [1.996, 4.224, 16.926], [0.0, 11.277, 20.938], [7.99, 1.458, 22.875], [2.001, 2.849, 22.921], [2.0, 4.266, 20.938], [0.0, 5.634, 16.926], [0.0, 7.056, 18.926], [2.002, 8.456, 18.948], [2.062, 9.83, 16.926], [0.0, 5.67, 20.938], [0.0, 7.055, 22.949], [2.002, 8.456, 22.926], [2.005, 9.881, 20.938], [3.995, 0.022, 16.926], [3.995, 1.425, 18.935], [5.989, 2.849, 18.954], [5.995, 4.224, 16.926], [3.995, 0.017, 20.938], [3.995, 1.425, 22.94], [5.989, 2.849, 22.921], [5.99, 4.266, 20.938], [3.995, 5.631, 16.927], [3.995, 7.043, 18.929], [5.989, 8.456, 18.948], [5.928, 9.83, 16.926], [3.995, 5.668, 20.938], [3.995, 7.043, 22.946], [5.989, 8.456, 22.926], [5.985, 9.881, 20.938], [0.0, 11.299, 24.949], [0.0, 1.458, 27.023], [2.001, 2.849, 26.977], [1.996, 4.224, 24.949], [0.0, 11.277, 28.961], [7.99, 1.458, 30.898], [2.001, 2.849, 30.944], [2.0, 4.266, 28.961], [0.0, 5.634, 24.949], [0.0, 7.056, 26.949], [2.002, 8.456, 26.971], [2.062, 9.83, 24.949], [0.0, 5.67, 28.96], [0.0, 7.055, 30.972], [2.002, 8.456, 30.949], [2.005, 9.881, 28.96], [3.995, 0.022, 24.949], [3.995, 1.425, 26.958], [5.989, 2.849, 26.977], [5.995, 4.224, 24.949], [3.995, 0.017, 28.96], [3.995, 1.425, 30.962], [5.989, 2.849, 30.944], [5.99, 4.266, 28.96], [3.995, 5.631, 24.95], [3.995, 7.043, 26.952], [5.989, 8.456, 26.971], [5.928, 9.83, 24.949], [3.995, 5.668, 28.96], [3.995, 7.043, 30.969], [5.989, 8.456, 30.949], [5.985, 9.881, 28.96]]}, "superlattice_after_relaxing": {"cell_A": [[7.99, 0.0, 0.0], [0.0, 11.3, 0.0], [0.0, 0.0, 31.969]], "symbols": ["Ge", "Si", "Ge", "Ge", "Ge", "Ge", "Ge", "Ge", "Ge", "Ge", "Ge", "Ge", "Ge", "Ge", "Ge", "Si", "Ge", "Ge", "Ge", "Ge", "Ge", "Ge", "Ge", "Ge", "Ge", "Ge", "Ge", "Ge", "Ge", "Ge", "Ge", "Ge", "Ge", "Si", "Ge", "Ge", "Ge", "Ge", "Ge", "Ge", "Ge", "Ge", "Ge", "Ge", "Ge", "Ge", "Ge", "Si", "Ge", "Ge", "Ge", "Ge", "Ge", "Ge", "Ge", "Ge", "Ge", "Ge", "Ge", "Ge", "Ge", "Ge", "Ge", "Ge", "Cd", "S", "Mg", "S", "Mg", "S", "Mg", "S", "Mg", "S", "Mg", "S", "Mg", "S", "Mg", "S", "Mg", "S", "Mg", "S", "Mg", "S", "Mg", "S", "Mg", "S", "Mg", "S", "Mg", "S", "Mg", "S", "Cd", "S", "Mg", "S", "Mg", "S", "Mg", "S", "Mg", "S", "Mg", "S", "Mg", "S", "Mg", "S", "Mg", "S", "Mg", "S", "Mg", "S", "Mg", "S", "Mg", "S", "Mg", "S", "Mg", "S", "Mg", "S"], "positions_A": [[0.001, 0.133, 1.145], [0.006, 1.696, 2.984], [1.968, 3.089, 2.997], [1.993, 4.348, 0.902], [0.029, 11.555, 4.928], [0.005, 1.676, 6.935], [1.998, 3.089, 6.983], [1.995, 4.499, 4.991], [0.004, 5.756, 1.106], [0.005, 7.364, 2.969], [1.999, 8.785, 3.034], [1.984, 10.015, 0.924], [7.99, 5.911, 4.95], [0.006, 7.338, 6.939], [1.994, 8.768, 6.958], [1.995, 10.158, 4.995], [3.994, 11.4, 1.102], [3.99, 1.699, 2.967], [6.023, 3.079, 3.006], [5.998, 4.352, 0.915], [3.968, 11.537, 4.948], [3.991, 1.674, 6.939], [5.994, 3.081, 6.981], [5.997, 4.496, 4.994], [3.991, 5.745, 1.12], [3.99, 7.362, 2.971], [5.992, 8.764, 2.996], [6.007, 10.022, 0.906], [3.996, 5.905, 4.946], [3.99, 7.337, 6.937], [5.996, 8.742, 6.986], [5.997, 10.159, 4.994], [0.001, 0.284, 8.948], [0.004, 1.665, 10.909], [1.968, 3.056, 10.965], [1.993, 4.499, 8.979], [0.029, 11.564, 12.852], [0.005, 1.597, 14.894], [2.029, 2.955, 14.82], [1.995, 4.53, 12.936], [0.005, 5.92, 8.933], [0.004, 7.334, 10.927], [1.998, 8.757, 10.99], [1.993, 10.162, 8.976], [7.99, 5.943, 12.93], [0.012, 7.195, 15.024], [1.999, 8.603, 14.788], [1.999, 10.176, 12.946], [3.995, 11.561, 8.934], [3.992, 1.671, 10.926], [6.023, 3.052, 10.968], [5.998, 4.5, 8.978], [3.965, 11.566, 12.923], [3.989, 1.511, 15.029], [5.961, 2.944, 14.809], [5.995, 4.53, 12.935], [3.991, 5.911, 8.931], [3.992, 7.339, 10.912], [5.993, 8.739, 10.971], [5.999, 10.162, 8.978], [3.995, 5.933, 12.896], [3.982, 7.181, 14.99], [5.99, 8.571, 14.824], [5.99, 10.18, 12.962], [-0.003, 11.265, 16.846], [-0.002, 1.226, 19.083], [2.003, 2.568, 18.954], [1.999, 4.048, 16.954], [-0.0, 11.031, 20.982], [7.99, 1.208, 22.919], [2.009, 2.583, 22.927], [2.006, 3.998, 20.938], [0.003, 5.49, 16.991], [0.0, 6.817, 19.033], [1.993, 8.211, 18.926], [2.027, 9.669, 16.926], [0.0, 5.386, 20.998], [0.0, 6.807, 22.977], [2.002, 8.204, 22.916], [1.998, 9.627, 20.927], [3.997, -0.18, 17.009], [3.996, 1.174, 19.034], [5.986, 2.574, 18.946], [5.99, 4.05, 16.938], [3.995, -0.264, 20.997], [3.995, 1.161, 22.976], [5.981, 2.584, 22.925], [5.984, 3.999, 20.935], [3.991, 5.501, 16.982], [3.994, 6.824, 19.025], [5.996, 8.209, 18.943], [5.964, 9.662, 16.948], [3.994, 5.398, 20.989], [3.995, 6.797, 22.976], [5.988, 8.202, 22.921], [5.992, 9.629, 20.937], [-0.0, 11.05, 24.99], [0.0, 1.214, 27.063], [2.01, 2.581, 26.913], [1.998, 3.985, 24.925], [-0.0, 11.029, 29.001], [7.99, 1.227, 30.98], [2.0, 2.655, 30.901], [2.002, 4.008, 28.879], [0.0, 5.393, 24.965], [0.0, 6.801, 26.965], [2.003, 8.196, 26.921], [2.06, 9.578, 24.925], [-0.0, 5.385, 28.959], [-0.001, 6.874, 30.943], [1.993, 8.314, 30.922], [1.997, 9.644, 28.876], [3.995, -0.249, 24.965], [3.995, 1.16, 26.961], [5.98, 2.581, 26.914], [5.992, 3.985, 24.925], [3.995, -0.267, 28.951], [3.996, 1.219, 30.937], [5.991, 2.659, 30.908], [5.988, 4.007, 28.881], [3.995, 5.393, 24.971], [3.995, 6.788, 26.98], [5.987, 8.194, 26.917], [5.929, 9.579, 24.925], [3.995, 5.392, 28.983], [3.996, 6.881, 30.968], [5.997, 8.316, 30.911], [5.993, 9.645, 28.868]]}, "run_times": ["r²SCAN+rVV10 relaxation of a strained layer in VASP, 2 runs (32 atoms): 1,475 to 1,799 s each on 16 vCPUs (AMD EPYC, Intel Xeon).", "r²SCAN and HSE06 levels of a strained layer in VASP, 2 runs (32 atoms): 955 to 3,511 s each on 16 vCPUs (AMD EPYC, Intel Xeon).", "r²SCAN levels of a strained layer, without and with spin–orbit coupling, in VASP, 2 runs (32 atoms): 467 to 944 s each on 16 vCPUs (Intel Xeon).", "r²SCAN relaxation of the superlattice in VASP (128 atoms): 6,457 s on 60 vCPUs (AMD EPYC)."]}